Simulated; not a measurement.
{"formula": "Mg3MnPd12", "space_group": "P4/mmm", "property": "magnetocrystalline anisotropy and orbital moments", "method": {"name": "r²SCAN with spin–orbit coupling, in the projected form, by second variation, summed by tetrahedra", "program": "dft", "known_error": "On 20 ferromagnetic metals in our tests, given their measured structures and orders, it had the measured easy direction for 16 and the anisotropy constant within a factor of two for 10, but another order can reverse its sign. r²SCAN has no unique form for spins that can tilt. On 60 random magnets with small cells, in the DFT code but with smearing, older PAW data and coarser k-meshes, the spin–orbit part in its multicollinear form, which we trust less, differed from the projected form's by a median of 21%, and had the other sign for 6. In the projected form, second variation came within 10% of self-consistent runs for 56 of the 58 of those that had both."}, "notes": ["The anisotropy is for 0 K, and includes the dipolar energy. We haven't tested the orbital moments against measurements.", "An element's sites are numbered as they come in the structure.", "The remaining notes are on the crystal's structure and ground state.", "A non-collinear magnetic order, of which none was calculated, may be lower.", "r²SCAN can give a metal moments that are too large, or that the real one lacks, and can choose the wrong order."], "caution": "The crystal's structure or ground state is in some doubt; see the notes after the results.", "values": {"anisotropy_constant_MJ_per_m3": -0.12, "anisotropy_energy_meV_per_magnetic_atom": -0.18, "easy_plane_at_right_angles_to": "c", "direction_is_clear_of_the_k_point_error": true, "field_that_turns_it_out_of_the_plane_T": 1.2, "spin_magnetisation_T": 0.25, "orbital_moments_μB": {"spins along c": {"Mn": 0.014, "Pd2": 0.012, "Pd3": 0.005, "Pd4": 0.004, "Pd5": 0.012}, "spins along a": {"Mn": 0.014, "Pd2": 0.014, "Pd3": 0.008, "Pd4": 0.004, "Pd5": 0.01}}}, "structure": {"cell": {"a": 3.919, "c": 15.731}, "sites": [["Mg", "1a", 0, 0, 0], ["Mg", "2g", 0, 0, 0.2509], ["Mn", "1b", 0, 0, 0.5], ["Pd", "1c", 0.5, 0.5, 0], ["Pd", "1d", 0.5, 0.5, 0.5], ["Pd", "2h", 0.5, 0.5, 0.2514], ["Pd", "4i", 0, 0.5, 0.1257], ["Pd", "4i", 0, 0.5, 0.3772]], "relaxed_in": "r²SCAN", "starting_structure": "a calculated one from the Alexandria database"}, "ground_state": {"method": "r²SCAN", "program": "dft", "energy_above_hull_meV_per_atom": 8, "magnetic_order": "ferromagnetic", "kind_of_order_is_decided_in_this_method": false}, "notes_on_the_results": {"notes": ["Spin–orbit coupling is added to the collinear state by second variation. In r²SCAN the spin moments within atomic spheres are Mn 4.17, Pd2 0.19, Pd3 0.06, Pd5 0.14 μB.", "The spins lie in the plane at right angles to c. Along c they cost 0.179 meV per magnetic atom more, so K = −0.119 MJ/m³, to within about 0.034 from the k-points and how they are summed.", "In meV per magnetic atom, the energy along a less that along c is made of −0.063 from spin–orbit coupling in second variation with smearing, −0.022 from removing the smearing and −0.095 from the dipolar fields between the atoms (without a sample's shape). Half the change in each element's spin–orbit energy is Mg +0.000, Mn −0.012, Pd −0.047. That splits what two elements cause together equally between them, and would add up to the first part if second order were exact.", "Orbital moments are means over a site's atoms, projected on orthogonalised (Löwdin) atomic orbitals, in second variation, and positive where parallel to the atom's spin.", "As a magnet it has no easy axis, and so no magnetic hardness.", "The dipolar part is summed over the spin density of the run without spin–orbit coupling. It leaves out each atom's field on itself, taking an atom to be all the points that lie nearest to it.", "In its projected form, r²SCAN sees the spin density only along the direction that is being tested, so a tilt of the spins away from that direction has no exchange field.", "The finest k-mesh has 1,600 points. The directions' energies are summed on it by tetrahedra, which have no smearing but converge more slowly with the k-mesh. The density, the spin and orbital moments and the elements' shares have a Gaussian smearing of 0.1 eV. The PAW data and the cutoff, of 528 eV, are the defaults of the DFT code.", "The remaining notes are on the crystal's structure and ground state.", "The magnetic order is undecided, since the lowest states are too close to rank with confidence."]}, "run_times": {"this_property": ["r²SCAN single point (16 atoms, 200 k-points, spin-polarised): 64 s on 8 vCPUs (Intel Xeon).", "NumPy and SciPy, dipolar sum over the spin density: 12 s on 8 vCPUs (Intel Xeon).", "r²SCAN single point with force-theorem magnetic anisotropy, continued from the converged state (16 atoms, 200 k-points, 1,600-point k-mesh for the non-self-consistent bands, spin-polarised): 7.2 min on 8 vCPUs (Intel Xeon).", "Together these used 68 vCPU-minutes."]}}